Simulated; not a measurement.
{"title": "The residual resistivity of Ir (fcc) with Ru on sites of Ir, 25.0 for each 100 of all its sites", "composition, at.%": {"Ir": 75.0, "Ru": 25.0}, "the perfect crystal": "Ir (fcc), Fm-3m (225)", "series": ["The residual resistivity of Ir (fcc) with Ru on sites of Ir", "The residual resistivity of Ir (fcc) with defects, about 25 for each 100 of all the crystal's sites", "The residual resistivity of metals with Ru on sites of the host, about 25 for each 100 of all the crystal's sites"], "method": "The Kubo–Greenwood formula, summed by our own script on the levels and velocities of plane-wave PAW DFT in VASP 6.6.1, in r²SCAN, PBEsol and LDA, all on structures that PBEsol relaxed at 400 eV on 2×2×2 k-points. Each method has one self-consistent run on each cell, on 8 other inequivalent k-points, at 400 eV, with a Gaussian smearing of 0.1 eV and the PBE PAW datasets Ru and Ir. The runs have no spin, and no moments were tried. A periodic cell conducts perfectly by itself, so each one's conductivity, as a mean over directions, was summed with an added scattering rate η of 0.1 to 0.5 eV (a Lorentzian's half width), and fitted to 1/(ρ + aη) + cη. The result is the cells' mean ρ, and the extrapolation is our own. The atoms are at rest, so it leaves out phonons, as well as grain boundaries, surfaces, spin–orbit coupling and localisation beyond the cell.", "structures found by": "Three supercells of different shapes each had 208 Ir sites. In each, 52 random Ir atoms were replaced by Ru. Each cell was shaken and relaxed on the learned potential PET-MAD, and PBEsol then relaxed its atoms and its cell. The disorder is frozen in, and wasn't annealed. We didn't calculate whether the crystal would hold so much, or would hold it in this form, so a real film may instead have other defects, clusters or a second phase.", "our tests": "We compared about 680 of our results with about 3 defects for each 100 sites, in PBEsol, with the dilute limit by another method and program, which they needn't match exactly. In hosts with ample carriers, about 530 defects with no spin gave a median of 0.99 times that limit, with four fifths between 0.78 and 1.22 times, and all between 0.3 and 2.5. Another 70 weak scatterers, whose limit is under 5 µΩ·cm, gave 0.8 to 2.3 times, and 34 that were run with spin 0.2 to 1.9. In semimetals and other hosts with few carriers, 46 gave 0.1 to 3.3 times. That leaves out the cases that we call unresolved and ten whose guests lay in another place, and no larger amount was compared. The functionals share these errors, so their spread is no bound on them.", "lab check": "This method narrowly passed its lab check on crystals. r²SCAN (or PBEsol, for three with moments) was off by a factor of 1.32 on average, where our limit for passing is 1.35, against the measured residual resistivities of 21 crystals with 2 to 26% of vacancies or solutes. It gave 0.6 to 1.3 times the measured value, but 3.5 times for one nitride whose perfect crystal is unstable. It put in the right order all ten pairs that differ only in amount, and whose measured values differ by over 20%. None had interstitials or exchanged atoms, and none was of NiAl, TiN, Ru, Mo, Rh or Ir.", "doubts": ["Spin–orbit coupling, which these values lack, raised the resistivity of a lone defect of their sort by 55% in our other runs."], "results": {"r²SCAN": {"the residual resistivity, in µΩ·cm": 2.8, "the same from each cell alone, µΩ·cm": [2.8, 3.1, 2.6], "the same from η of 0.2 to 0.6 eV, µΩ·cm": 3.2, "the same for the perfect crystal, which should give zero, µΩ·cm": 0.1, "states at the Fermi level, per eV and atom": 0.85, "the perfect crystal's states there": 0.81}, "PBEsol": {"the residual resistivity, in µΩ·cm": 2.7, "the same from each cell alone, µΩ·cm": [2.7, 2.9, 2.4], "the same from η of 0.2 to 0.6 eV, µΩ·cm": 3.0, "the same for the perfect crystal, which should give zero, µΩ·cm": 0.1, "states at the Fermi level, per eV and atom": 0.9, "the perfect crystal's states there": 0.84}, "LDA": {"the residual resistivity, in µΩ·cm": 2.6, "the same from each cell alone, µΩ·cm": [2.6, 2.8, 2.4], "the same from η of 0.2 to 0.6 eV, µΩ·cm": 3.0, "the same for the perfect crystal, which should give zero, µΩ·cm": 0.1, "states at the Fermi level, per eV and atom": 0.9, "the perfect crystal's states there": 0.84}}, "the methods' range, as % of their mean": 7, "the resistivity over the number of defects for each 100 of all the sites, µΩ·cm": {"r²SCAN": 0.11, "PBEsol": 0.11, "LDA": 0.1}, "each element's rough share of the states at the Fermi level within the atoms' spheres, in r²SCAN, %": {"Ir": 71, "Ru": 29}, "the relaxed cells, in PBEsol": {"density, g/cm³": 20.3, "the perfect crystal's density, g/cm³": 22.6, "swelling over the perfect crystal with as many sites, % by volume (unsure by 0.5 points or more)": -1.6, "the largest principal strain of any cell against the perfect crystal, at equal volumes, % (unsure by up to 2 points)": 0.1, "rms move of the atoms from their sites, Å": 0.02, "shortest and typical distance from an atom of the first element to the nearest of the second, Å": {"Ru–Ru": [2.63, 2.66], "Ru–Ir": [2.64, 2.67], "Ir–Ir": [2.66, 2.68]}}, "the first cell": {"vectors, Å": [[3.817, -9.531, 9.538], [3.81, -7.623, -11.441], [13.351, 5.719, 0.004]], "atoms, Å": [["Ru", 17.17, -7.64, -5.72], ["Ru", 19.05, -7.62, -3.81], ["Ru", 11.45, -7.63, -7.62], ["Ru", 11.44, -9.52, -5.72], ["Ru", 11.43, -13.34, -1.89], ["Ru", 15.28, -9.51, -1.89], ["Ru", 17.16, -7.63, -1.9], ["Ru", 17.15, -9.52, -0.02], ["Ru", 7.63, -5.71, -9.55], ["Ru", 11.45, -5.73, -5.7], ["Ru", 9.53, -9.52, -3.79], ["Ru", 13.33, -5.71, -3.8], ["Ru", 9.53, -11.41, -1.89], ["Ru", 17.15, -3.8, -1.89], ["Ru", 7.62, -5.72, -5.7], ["Ru", 7.62, -7.61, -3.79], ["Ru", 11.45, -3.83, -3.79], ["Ru", 7.64, -9.52, -1.89], ["Ru", 11.46, -5.69, -1.9], ["Ru", 15.27, -1.92, -1.88], ["Ru", 7.64, -11.41, -0.01], ["Ru", 9.51, -9.55, -0.01], ["Ru", 13.33, -5.68, 0.01], ["Ru", 15.26, -3.82, 0.01], ["Ru", 9.53, -11.42, 1.9], ["Ru", 15.25, -5.69, 1.91], ["Ru", 17.17, -5.71, 3.81], ["Ru", 7.62, -1.9, -5.72], ["Ru", 5.74, -5.72, -3.79], ["Ru", 5.75, -7.61, -1.91], ["Ru", 7.6, -5.74, -1.91], ["Ru", 11.44, -1.91, -1.9], ["Ru", 7.63, -7.64, -0.03], ["Ru", 11.46, -3.83, 0.0], ["Ru", 15.26, -0.01, 0.01], ["Ru", 5.72, -11.43, 1.9], ["Ru", 11.46, -5.7, 1.89], ["Ru", 13.35, -3.83, 1.88], ["Ru", 17.18, -3.8, 5.71], ["Ru", 3.83, -3.82, -3.8], ["Ru", 5.72, -3.82, -1.91], ["Ru", 9.54, 0.0, -1.9], ["Ru", 11.43, 1.9, -1.91], ["Ru", 13.36, -0.02, 1.91], ["Ru", 7.62, -7.62, 3.82], ["Ru", 13.35, -1.89, 3.81], ["Ru", 3.82, -3.82, -0.01], ["Ru", 5.72, -1.91, 0.0], ["Ru", 7.64, -0.01, 0.0], ["Ru", 9.51, 0.0, 1.91], ["Ru", 3.82, -7.64, 3.83], ["Ru", 5.71, -7.63, 5.7], ["Ir", 17.16, -3.82, -9.54], ["Ir", 17.16, -5.74, -7.62], ["Ir", 15.25, -11.42, -3.8], ["Ir", 17.17, -9.5, -3.8], ["Ir", 15.25, -13.34, -1.9], ["Ir", 17.16, -11.42, -1.89], ["Ir", 19.05, -9.51, -1.9], ["Ir", 11.44, -5.74, -9.53], ["Ir", 13.34, -3.81, -9.52], ["Ir", 15.24, -1.89, -9.53], ["Ir", 9.55, -9.52, -7.61], ["Ir", 13.32, -5.74, -7.62], ["Ir", 15.26, -3.82, -7.62], ["Ir", 9.53, -11.42, -5.7], ["Ir", 13.32, -7.61, -5.71], ["Ir", 15.26, -5.73, -5.71], ["Ir", 17.16, -3.81, -5.7], ["Ir", 9.53, -13.34, -3.81], ["Ir", 11.42, -11.42, -3.8], ["Ir", 13.34, -9.52, -3.81], ["Ir", 15.27, -7.62, -3.8], ["Ir", 17.17, -5.73, -3.8], ["Ir", 9.54, -15.23, -1.9], ["Ir", 13.34, -11.43, -1.9], ["Ir", 15.27, -11.41, -0.01], ["Ir", 19.06, -7.61, 0.0], ["Ir", 5.73, -7.61, -9.53], ["Ir", 9.51, -3.82, -9.53], ["Ir", 5.72, -9.53, -7.62], ["Ir", 7.63, -7.61, -7.61], ["Ir", 9.53, -5.72, -7.61], ["Ir", 11.44, -3.83, -7.6], ["Ir", 13.34, -1.9, -7.62], ["Ir", 15.25, 0.01, -7.63], ["Ir", 5.71, -11.45, -5.71], ["Ir", 7.64, -9.52, -5.69], ["Ir", 9.54, -7.62, -5.7], ["Ir", 13.33, -3.83, -5.69], ["Ir", 15.26, -1.9, -5.71], ["Ir", 7.64, -11.42, -3.79], ["Ir", 11.44, -7.61, -3.81], ["Ir", 15.25, -3.82, -3.79], ["Ir", 7.63, -13.32, -1.9], ["Ir", 11.41, -9.53, -1.9], ["Ir", 13.34, -7.6, -1.9], ["Ir", 15.26, -5.71, -1.89], ["Ir", 7.62, -15.23, 0.0], ["Ir", 9.54, -13.32, 0.01], ["Ir", 11.42, -11.43, 0.0], ["Ir", 13.36, -9.52, 0.0], ["Ir", 15.27, -7.61, 0.0], ["Ir", 17.16, -5.7, 0.01], ["Ir", 13.34, -11.44, 1.92], ["Ir", 15.26, -9.52, 1.9], ["Ir", 17.16, -7.61, 1.91], ["Ir", 3.81, -7.62, -7.63], ["Ir", 5.74, -5.72, -7.62], ["Ir", 7.62, -3.81, -7.62], ["Ir", 5.74, -7.61, -5.7], ["Ir", 9.53, -3.83, -5.71], ["Ir", 11.44, -1.92, -5.71], ["Ir", 13.35, 0.0, -5.71], ["Ir", 5.73, -9.51, -3.78], ["Ir", 9.53, -5.72, -3.81], ["Ir", 13.34, -1.92, -3.79], ["Ir", 15.27, 0.0, -3.79], ["Ir", 5.73, -11.43, -1.91], ["Ir", 9.51, -7.63, -1.91], ["Ir", 13.34, -3.82, -1.89], ["Ir", 11.45, -7.6, 0.0], ["Ir", 7.63, -13.31, 1.91], ["Ir", 11.42, -9.55, 1.92], ["Ir", 13.35, -7.59, 1.9], ["Ir", 17.16, -3.82, 1.92], ["Ir", 13.34, -9.54, 3.83], ["Ir", 15.27, -7.6, 3.81], ["Ir", 3.82, -5.71, -5.69], ["Ir", 5.73, -3.81, -5.71], ["Ir", 3.82, -7.63, -3.78], ["Ir", 7.61, -3.84, -3.81], ["Ir", 9.54, -1.91, -3.8], ["Ir", 11.43, -0.01, -3.79], ["Ir", 13.34, 1.91, -3.81], ["Ir", 9.56, -3.82, -1.91], ["Ir", 13.35, -0.02, -1.9], ["Ir", 5.74, -9.53, -0.01], ["Ir", 9.55, -5.72, 0.0], ["Ir", 13.35, -1.92, 0.01], ["Ir", 7.64, -9.54, 1.89], ["Ir", 9.53, -7.63, 1.89], ["Ir", 15.24, -1.91, 1.91], ["Ir", 7.63, -11.44, 3.81], ["Ir", 9.53, -9.54, 3.8], ["Ir", 11.44, -7.62, 3.8], ["Ir", 13.35, -5.7, 3.78], ["Ir", 15.27, -3.81, 3.8], ["Ir", 13.36, -7.64, 5.74], ["Ir", 15.27, -5.72, 5.72], ["Ir", 5.72, -13.32, 3.81], ["Ir", 5.73, -1.93, -3.81], ["Ir", 7.63, -0.01, -3.81], ["Ir", 3.83, -5.71, -1.9], ["Ir", 7.62, -1.9, -1.89], ["Ir", 13.35, 3.81, -1.91], ["Ir", 3.8, -7.63, -0.02], ["Ir", 5.73, -5.72, -0.02], ["Ir", 7.61, -3.81, -0.02], ["Ir", 9.53, -1.89, -0.01], ["Ir", 11.43, -0.01, -0.01], ["Ir", 13.35, 1.88, 0.0], ["Ir", 5.73, -7.63, 1.92], ["Ir", 7.63, -5.74, 1.9], ["Ir", 9.55, -3.82, 1.9], ["Ir", 11.46, -1.91, 1.91], ["Ir", 5.71, -9.52, 3.82], ["Ir", 9.53, -5.72, 3.81], ["Ir", 11.47, -3.81, 3.79], ["Ir", 15.24, -0.02, 3.82], ["Ir", 5.71, -11.43, 5.71], ["Ir", 7.62, -9.52, 5.7], ["Ir", 9.53, -7.62, 5.71], ["Ir", 11.45, -5.72, 5.71], ["Ir", 13.36, -3.81, 5.71], ["Ir", 15.27, -1.9, 5.71], ["Ir", 11.45, -7.64, 7.65], ["Ir", 13.36, -5.73, 7.63], ["Ir", 15.27, -3.81, 7.62], ["Ir", 1.93, -3.82, -1.9], ["Ir", 3.83, -1.94, -1.9], ["Ir", 5.72, -0.02, -1.89], ["Ir", 9.54, 1.88, 0.0], ["Ir", 11.44, 3.8, -0.01], ["Ir", 3.81, -5.72, 1.89], ["Ir", 5.71, -3.8, 1.89], ["Ir", 7.63, -1.88, 1.9], ["Ir", 11.44, 1.88, 1.91], ["Ir", 5.72, -5.75, 3.82], ["Ir", 7.63, -3.8, 3.83], ["Ir", 9.53, -1.89, 3.81], ["Ir", 11.45, -0.01, 3.81], ["Ir", 7.62, -5.73, 5.72], ["Ir", 9.53, -3.8, 5.73], ["Ir", 11.46, -1.9, 5.72], ["Ir", 5.72, -9.52, 7.61], ["Ir", 7.62, -7.62, 7.63], ["Ir", 9.53, -5.72, 7.64], ["Ir", 1.92, -1.92, 0.0], ["Ir", 3.82, 0.0, 0.01], ["Ir", 5.72, 1.9, 0.01], ["Ir", 1.91, -3.84, 1.9], ["Ir", 3.83, -1.92, 1.89], ["Ir", 5.73, 0.0, 1.91], ["Ir", 3.81, -3.81, 3.82], ["Ir", 3.81, -5.74, 5.72], ["Ir", 3.82, -7.62, 7.61], ["Ir", 17.17, -3.81, 9.54]]}, "run_times": ["relaxations with the learned potential PET-MAD, and not DFT, 4 runs (208 atoms): 31 to 33 s each on 4 vCPUs (AMD EPYC).", "PBEsol relaxation, in VASP, 4 runs (208 atoms): 1,722 to 3,053 s each on 32 vCPUs (AMD EPYC).", "r²SCAN single point with optical matrix elements, in VASP, 6 runs (208 atoms): 3,081 to 10,418 s each on 32 vCPUs (AMD EPYC, Intel Xeon).", "PBEsol single point with optical matrix elements, in VASP, 6 runs (208 atoms): 2,370 to 7,275 s each on 32 vCPUs (AMD EPYC, Intel Xeon).", "LDA single point with optical matrix elements, in VASP, 6 runs (208 atoms): 1,721 to 5,355 s each on 32 vCPUs (AMD EPYC, Intel Xeon)."]}